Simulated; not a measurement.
{"formula": "FePd5S", "space_group": "P4/mmm", "property": "altermagnetism and spin splitting", "method": {"name": "r²SCAN", "program": "dft", "known_error": "Its classing of a given order agreed with a second analysis for all 137 antiferromagnets in our tests, so it is as sure as the calculated order and structure."}, "notes": ["The remaining notes are on the crystal's structure and ground state.", "r²SCAN can give a metal moments that are too large, or that the real one lacks, and can choose the wrong order."], "structure": {"cell": {"a": 3.917, "c": 6.826}, "sites": [["Fe", "1a", 0, 0, 0], ["Pd", "1c", 0.5, 0.5, 0], ["Pd", "4i", 0, 0.5, 0.2805], ["S", "1d", 0.5, 0.5, 0.5]], "relaxed_in": "r²SCAN", "starting_structure": "a calculated one from the Alexandria database"}, "values": {"is_altermagnet": false, "largest_spin_moment_within_a_sphere_μB": 3.64}, "ground_state": {"method": "r²SCAN", "program": "dft", "energy_above_hull_meV_per_atom": 38, "magnetic_order": "antiferromagnetic"}, "notes_on_the_results": {"notes": ["In the calculated order, spins are parallel out to 5.54 Å, and opposed in all of the Fe–Fe pairs at 6.83 Å and in none at 7.83 Å. The real crystal's pattern can be another.", "It isn't an altermagnet, since a translation takes one spin's atoms to the other's, which makes the two spins' bands the same at every k-point. None of the orders that were searched is one."]}}